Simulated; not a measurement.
{"formula": "BP", "space_group": "P6_3mc", "property": "refractive index and optical absorption", "method": {"name": "r²SCAN by independent particles, moved to HSE06's gap, without excitons, local fields, phonons or spin–orbit coupling", "program": "dft", "known_error": "In our tests on 54 crystals with direct gaps over 1.2 eV, it missed the refractive index measured below the gap by 3% on average, while Abbe numbers were about a quarter too high, and absorption near the edge was often only half the measured."}, "notes": ["The onsets share the error of HSE06's gap. In our tests on 150 semiconductors to which it gave 1 to 4 eV, HSE06 missed the measured gap by 0.3 eV on average, and was up to about 1 eV too narrow in ionic ones.", "The remaining notes are on the crystal's structure and ground state.", "A real form can lie above another if it is made at high pressure or temperature. DFT can also misrank two forms, as r²SCAN puts rutile above anatase, and hcp Co above bcc.", "The gap in r²SCAN is typically 20 to 30% too narrow, by our tests."], "caution": "Some of these results are doubtful; see the notes after them.", "values": {"refractive_index_at_long_wavelengths": 2.83, "electronic_permittivity": 8.01, "refractive_index_at_589_nm": 2.95, "refractive_index_at_589_nm_by_polarisation": {"across c": 2.92, "along c": 3.0}, "birefringence_at_long_wavelengths": 0.066, "birefringence_at_589_nm": 0.083, "abbe_number": null, "onset_of_direct_absorption_at_1_per_μm_eV": 3.84, "onset_above_band_gap_eV": 2.13, "onset_of_direct_absorption_at_10_per_μm_eV": 4.59, "direct_absorption_at_589_nm_per_μm": 0, "efficiency_of_an_ideal_solar_cell_0.5_μm_thick_by_direct_absorption_percent": 0.2}, "measured": ["Measured on BP (zinc-blende, F-43m): electronic permittivity 8.2.", "Measured on BP (zincblende, F-43m): electronic permittivity 8.6.", "Measured on BP (F-43m): refractive index 2.98 (single crystal, Brewster angle at 778 nm).", "Measured on BP (F-43m): refractive index 3.251 (at 500 nm, 298 K).", "Measured on BP (F-43m): refractive index 3.", "Measured on BP (F-43m): refractive index 3.3 (at 496 nm, 298 K, Brewster angle).", "Measured on BP (F-43m): refractive index 3.32 (at 488 nm, 298 K, Brewster angle).", "Measured on BP (F-43m): refractive index 3.34 (at 458 nm, 298 K, Brewster angle).", "Measured on BP (F-43m): refractive index 3 (at 632.8 nm, 298 K, Brewster angle).", "Measured on BP (F-43m): refractive index 3.25 (at 589 nm)."], "structure": {"cell": {"a": 3.191, "c": 5.295}, "sites": [["B", "2b", "1/3", "2/3", 0], ["P", "2b", "1/3", "2/3", 0.3742]], "relaxed_in": "r²SCAN", "starting_structure": "a calculated one from the Materials Project"}, "ground_state": {"method": "r²SCAN", "program": "dft", "energy_above_hull_meV_per_atom": 14, "magnetic_order": "none"}, "notes_on_the_results": {"notes": ["Every transition is moved up by 0.72 eV, which makes the least direct gap 3.62 eV, as in HSE06. The band gap in HSE06 is 1.70 eV, and without phonons nothing is absorbed between the two.", "The transition across r²SCAN's least direct gap, at Γ, is weak: its Kane energy 2|p|²/m is 0.89 eV, as a mean over polarisations (0.00 across c and 2.7 along c). Several states lie at each end, and the Kane energy is summed over those at one end. The first transition at that point whose mean Kane energy is 1 eV or more lies 0.47 eV higher.", "Some polarisation reaches 1 per μm at 3.66 eV, and at 4.10 eV all of them do, a spread of 0.44 eV. By axis, it is first reached at 4.10 eV across c and 3.66 eV along c.", "Up to 11 eV, the mean ε₂, smoothed, has a peak of 37 at 6.8 eV.", "The mean index rises by 0.0885 from 656 to 486 nm, for an Abbe number of 22.0, which doesn't count, since the crystal absorbs at or near those wavelengths.", "Sunlight (AM1.5G) offers 22.4 mA/cm² above the band gap of 1.70 eV, of which a film 500 nm thick on a mirror, with no reflection at its front, absorbs 0.1. With only the radiative loss of a perfect absorber with that gap, a film's efficiency would be 0.2%. That counts only direct absorption. With so indirect a gap a real film also absorbs with a phonon's help, as silicon does, and could be far more efficient.", "The remaining notes are on the crystal's structure and ground state.", "The crystal lies 14 meV per atom above another structure of this formula, a measured one (COD 1541726) in space group F-43m."]}, "run_times": {"this_property": ["HSE06 single point with band energies (4 atoms, 405 k-points, bands at 1 k-point): 8 s on 16 vCPUs (AMD EPYC).", "r²SCAN single point with independent-particle optics, 2 runs (4 atoms, 486 k-points): 4 s (1 k-point for the optics, 7 empty bands) and 34 s (12 empty bands) on 4 vCPUs (Intel Xeon).", "Together these used 4.7 vCPU-minutes."]}}